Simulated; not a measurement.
{"material": "Pt on CdZnTe₂(001)", "family": "semiconductors under one contact", "design": {"semiconductor": "CdZnTe2", "face": "(001)", "contact": "Pt"}, "name": "Pt on CdZnTe₂(001)", "semiconductor": "CdZnTe2", "semiconductor_face": "(001)", "contact": "Pt", "contact_structure": "fcc", "contact_space_group": "Fm-3m", "spin": "none, so any magnetic order is left out", "terminating_element": null, "segregated_element": null, "method": "Periodic cells of alternating semiconductor and contact, each with two interfaces and its own orientation of the contact, which takes the strain. The learned potential PET-MAD chose each cell's endings and arrangement. Our DFT code then relaxed all but the semiconductor's middle in r²SCAN (PAW, 480 eV). A barrier joins r²SCAN's Fermi level to the bulk's HSE06 band edges through the electrostatic potential in that middle, with spin–orbit coupling in the valence edge. It and the interface energy are means of the cell's two interfaces. The interface energy is against the bulk semiconductor and the strained contact, whose strain energy is the learned potential's, at the chemical potentials given, which are in the middle of any range that is left free, and against the pure element for any added atoms. That with no reservoir has each cell at the potentials that favour it least, of those that the two crystals allow with the difference between the two mixed elements held as given. A relaxation has settled once its forces are under 0.12 eV/Å and the next step promises under 0.03 eV, or once they are under 0.35 eV/Å and two steps have gained under 0.03 eV.", "check_against_measurements": {"summary": "The calculated electron barriers were compared with 84 published values, for cleanly laid metals and a few silicides on 16 semiconductors, and their difference between two semiconductors under one contact was 0.42 eV off (root mean square), or 0.38 eV without two partly finished cases. Diamond, SiC, GaN and ZnO were then set aside, as their barriers had been 0.6 to 1.2 eV off in separate checks of changing the contact, and on the other eleven it was 0.30 eV off, against 0.58 eV for predicting none, with barriers that were 0.16 eV too low on average, and nearly 0.4 eV on ZnS, ZnTe and CdTe. The difference between two contacts on one III–V crystal was worse than predicting none, and so was that between two nitrides or other such compounds on Si or Ge. On Ge, counting a later comparison, six of the seven contacts that were calculated under 0.35 eV measure 0.49 to 0.60. The ordered alloys, InAs, GaSb, AlSb, AlP, BP, BAs, BeTe, CdSe, the polar faces of CdS, compound contacts on any of these but Si and Ge, hole barriers, interface energies and the effect of changing the face are unchecked.", "properties": {"electron barrier": {"bar": "missed, with an error in a change of 0.42 eV, against a bar of 0.40 and 1.50 for predicting no change, once two partly finished cases are counted", "least_change_taken_as_resolved": "0.45 eV"}}, "failed": {"a barrier's change between two contacts on one III–V crystal": "an error in a change of 0.22 eV, against a bar of 0.40 and 0.17 for predicting no change", "a barrier's change between two nitrides or other such compounds on Si or Ge": "an error in a change of 0.36 eV, against a bar of 0.40 and 0.26 for predicting no change"}}, "notes": ["with one cell, the barrier is that of the arrangement found, and another search could give a different one", "every interface is clean and at 0 K; the search lets the outer 3 to 4 Å of each crystal mix, which for a reactive metal can take up most or all of the contact, as that may be only 11 Å thick", "the search is short and can miss the lowest arrangement, and the barriers have no image lowering or band bending", "the k-mesh is shifted to leave out the zone's centre, so states at a band's very edge aren't sampled; a negative barrier means that the Fermi level lies in the band, and its size is rough", "VASP supplied the band edges' small steps from the k-mesh to the true extrema, and the spin–orbit shift", "the two mixed elements' chemical potentials differ as the energies of formation of CdTe and ZnTe do, or as nearly as the contact allows", "CdZnTe₂ is an ordered crystal, which stands for the alloy with equal parts", "a parent compound's calculated gap is 0.2 to 0.4 eV too narrow, so this crystal's is probably narrower than the real alloy's"], "caution": "Some of these results are doubtful; see the notes after them.", "electron_barrier_eV": 0.49, "hole_barrier_eV": 0.99, "hse06_band_gap_eV": 1.48, "interface_energy_J_per_m2": 0.35, "interface_energy_with_no_reservoir_J_per_m2": 0.68, "values_are": "means over the cells", "cells_without_a_result": 0, "barrier_standard_error_eV": 0.14, "barrier_standard_error_is": "from the 0.14 eV by which such a contact's cells usually scatter", "chemical_potentials_against_the_elements_eV": {"Cd": -0.56, "Zn": -0.56, "Te": -0.56, "Pt": 0.0}, "cells": [{"contact_face": "(100)", "contact_strains_percent": [1.4, 1.4], "area_angstrom2": 39.9, "formula": "Cd9Pt32Te15Zn9", "electron_barrier_eV": 0.49, "hole_barrier_eV": 0.99, "interface_energy_J_per_m2": 0.35, "rough_electron_barriers_at_the_semiconductors_upper_and_lower_faces_from_the_field_in_its_middle_eV": [0.42, 0.55], "k_mesh": [4, 4, 1], "largest_force_eV_per_angstrom": 0.051, "relaxation_settled": true, "thickest_mixed_layer_angstrom": 0.5, "contact_atoms": 32, "contact_atoms_over_3.6_angstrom_from_the_semiconductors": 19, "structure_from_the_learned_potential": {"lattice_angstrom": [[4.468, 4.468, 0.0], [-4.468, 4.468, 0.0], [0.99, 2.01, 37.252]], "species": ["Pt", "Pt", "Pt", "Pt", "Pt", "Pt", "Pt", "Pt", "Pt", "Pt", "Te", "Cd", "Cd", "Cd", "Te", "Te", "Zn", "Zn", "Te", "Te", "Cd", "Cd", "Te", "Te", "Zn", "Zn", "Te", "Te", "Cd", "Cd", "Te", "Te", "Zn", "Zn", "Te", "Te", "Cd", "Cd", "Te", "Te", "Pt", "Pt", "Zn", "Zn", "Zn", "Pt", "Pt", "Pt", "Pt", "Pt", "Pt", "Pt", "Pt", "Pt", "Pt", "Pt", "Pt", "Pt", "Pt", "Pt", "Pt", "Pt", "Pt", "Pt", "Pt"], "cartesian_positions_angstrom": [[-2.3, 4.579, -15.732], [-1.417, 7.3, -15.702], [-0.584, 1.064, -15.673], [0.373, 3.688, -15.662], [1.226, 6.319, -15.658], [0.334, 8.142, -13.84], [1.27, 1.964, -13.776], [-0.5, 5.488, -13.636], [-1.407, 2.772, -13.616], [2.187, 4.644, -13.55], [-2.524, 4.608, -12.054], [0.473, 3.613, -11.705], [-1.113, 7.443, -11.678], [2.403, 5.972, -11.158], [0.138, 6.632, -9.337], [0.074, 2.191, -9.292], [0.03, -0.106, -7.831], [-0.042, 4.404, -7.838], [2.234, 4.468, -6.376], [-2.234, 4.468, -6.376], [2.234, 2.234, -4.653], [2.234, 6.702, -4.653], [0.0, 6.702, -2.929], [0.0, 2.234, -2.929], [0.0, 0.0, -1.464], [0.0, 4.468, -1.464], [2.234, 4.468, 0.0], [-2.234, 4.468, 0.0], [2.234, 2.234, 1.724], [2.234, 6.702, 1.724], [0.0, 6.702, 3.447], [0.0, 2.234, 3.447], [0.0, 0.0, 4.912], [0.0, 4.468, 4.912], [2.234, 4.468, 6.376], [-2.234, 4.468, 6.376], [2.217, 2.244, 8.074], [2.248, 6.672, 8.117], [-0.033, 6.558, 9.777], [0.018, 2.605, 9.906], [-0.354, 4.699, 11.654], [-3.121, 5.774, 11.827], [0.477, 7.684, 12.041], [2.121, 3.865, 12.148], [-1.298, 2.169, 12.171], [1.334, 5.77, 13.671], [-1.288, 6.566, 13.698], [-2.237, 3.999, 13.72], [3.963, 4.806, 13.739], [0.419, 3.071, 13.859], [0.437, 7.508, 15.718], [-0.443, 4.836, 15.744], [-1.403, 2.158, 15.729], [2.265, 3.915, 15.734], [-3.155, 5.728, 15.739], [-1.338, 6.59, 17.688], [-2.265, 3.927, 17.682], [1.346, 5.706, 17.682], [0.43, 3.04, 17.661], [4.01, 4.83, 17.682], [-3.134, 5.717, 19.617], [0.442, 7.488, 19.617], [-0.454, 4.805, 19.612], [-1.346, 2.141, 19.622], [2.23, 3.92, 19.616]]}, "structure_relaxed_in_r2scan": {"lattice_angstrom": [[4.468, 4.468, 0.0], [-4.468, 4.468, 0.0], [0.974, 2.041, 37.177]], "species": ["Pt", "Pt", "Pt", "Pt", "Pt", "Pt", "Pt", "Pt", "Pt", "Pt", "Te", "Cd", "Cd", "Cd", "Te", "Te", "Zn", "Zn", "Te", "Te", "Cd", "Cd", "Te", "Te", "Zn", "Zn", "Te", "Te", "Cd", "Cd", "Te", "Te", "Zn", "Zn", "Te", "Te", "Cd", "Cd", "Te", "Te", "Pt", "Pt", "Zn", "Zn", "Zn", "Pt", "Pt", "Pt", "Pt", "Pt", "Pt", "Pt", "Pt", "Pt", "Pt", "Pt", "Pt", "Pt", "Pt", "Pt", "Pt", "Pt", "Pt", "Pt", "Pt"], "cartesian_positions_angstrom": [[-2.297, 4.563, -15.734], [-1.408, 7.289, -15.712], [-0.58, 1.063, -15.679], [0.385, 3.693, -15.672], [1.238, 6.318, -15.666], [0.323, 8.138, -13.838], [1.265, 1.976, -13.79], [-0.488, 5.491, -13.633], [-1.402, 2.758, -13.628], [2.188, 4.634, -13.548], [-2.511, 4.608, -12.083], [0.469, 3.605, -11.721], [-1.11, 7.435, -11.679], [2.393, 5.983, -11.175], [0.148, 6.648, -9.311], [0.061, 2.194, -9.277], [0.026, -0.098, -7.822], [-0.047, 4.402, -7.842], [2.234, 4.468, -6.376], [-2.234, 4.468, -6.376], [2.234, 2.234, -4.653], [2.234, 6.702, -4.653], [0.0, 6.702, -2.929], [0.0, 2.234, -2.929], [0.0, 0.0, -1.464], [0.0, 4.468, -1.464], [2.234, 4.468, 0.0], [-2.234, 4.468, 0.0], [2.234, 2.234, 1.724], [2.234, 6.702, 1.724], [0.0, 6.702, 3.447], [0.0, 2.234, 3.447], [0.0, 0.0, 4.912], [0.0, 4.468, 4.912], [2.234, 4.468, 6.376], [-2.234, 4.468, 6.376], [2.236, 2.241, 8.076], [2.261, 6.666, 8.152], [-0.03, 6.542, 9.799], [0.057, 2.591, 9.901], [-0.404, 4.691, 11.681], [-3.12, 5.772, 11.848], [0.466, 7.729, 12.049], [2.1, 3.856, 12.163], [-1.28, 2.173, 12.2], [1.322, 5.766, 13.674], [-1.291, 6.577, 13.737], [-2.251, 3.989, 13.771], [3.959, 4.819, 13.786], [0.42, 3.069, 13.888], [0.434, 7.496, 15.743], [-0.448, 4.851, 15.756], [-1.405, 2.157, 15.729], [2.256, 3.923, 15.764], [-3.158, 5.726, 15.768], [-1.344, 6.59, 17.679], [-2.271, 3.93, 17.666], [1.352, 5.712, 17.674], [0.421, 3.058, 17.653], [4.01, 4.846, 17.677], [-3.146, 5.737, 19.568], [0.436, 7.495, 19.568], [-0.458, 4.825, 19.556], [-1.352, 2.172, 19.566], [2.239, 3.93, 19.565]]}}], "notes_on_the_results": {"notes": ["the search could add or remove atoms at the chemical potentials given, as if from a reservoir, and the interface energy includes what that gained; had the two crystals been their only source, with pure elements left over or the alloy's proportions shifted, the same cells would give 0.68 J/m², or less if those elements reacted in turn", "along (001) this ordered alloy is a stack of pure planes, and the search tried only three of each face's four endings, so which parent compound's layer meets the contact, and a surplus of up to a plane, may come from that limit or from only a slight preference"]}, "run_times": ["structure search with the learned potential PET-MAD (65 atoms): 523 s on 16 vCPUs (AMD EPYC).", "r²SCAN relaxation in our DFT code (65 atoms): 132 s on 16 vCPUs (Intel Xeon).", "r²SCAN single point in our DFT code (65 atoms): 572 s on 16 vCPUs (Intel Xeon)."]}